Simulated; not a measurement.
{"what": "The passage of one Mn atom through monolayer 1H-WS₂ with O in place of one S of the upper face.", "series": ["Metals through monolayer 1H-WS₂ with O in place of one S of the upper face (the metal changes)", "Mn through openings in monolayer 1H-WS₂ (the opening changes)", "Mn through sheets with O in place of one chalcogen of the upper face (the sheet changes)"], "method": "Plane-wave PAW DFT in our DFT code, with a smooth cutoff about 540 eV, Gaussian smearing of 0.01 eV, a dipole correction and a search for lower electronic states at each minimum and top. Structures, and every value that names no other method, are from r²SCAN+rVV10 on Γ alone, at its own lattice constant. The values of HSE06+rVV10, rev-vdW-DF2, RPBE are single points at those structures, and not their own minima or saddles. HSE06's rVV10 has our DFT code's own fitted damping. RPBE has no dispersion. Each value under energies includes the change that r²SCAN+rVV10 gave on a Γ-centred 3×3 k-mesh. The periodic cell is neutral, with one guest, and the sheet free-standing, with no substrate, metal film or field. Energies are static, with no zero-point or thermal terms, and with collinear spin and no spin–orbit coupling.", "search": "The learned potential PET-MAD-S 1.6 proposed the structures: it dropped the atom on up to ten spots of each face (or of one, where they're alike) and put it at 16 random places in the sheet, all within 2.4 Å of the defect's middle, and relaxed 14 ways through, of which 3 had their minima relaxed in DFT. The minima and tops given here were then relaxed in r²SCAN+rVV10, with every atom free and the cell fixed, the tops by a climbing elastic band. The atom was also dropped into the widest channel in r²SCAN+rVV10 itself. The path is the lowest over all those hops, which may be joined through copies by symmetry. Hops that looked far lower than the highest weren't climbed. No path was tried on which the atom stays behind in place of one of the sheet's, so a lower route may exist. The landings and the path were chosen on the coarser k-mesh. In choosing the deepest minimum, one more within 0.15 eV of the lowest was also compared on the finer one.", "lab_check": "The barriers are unchecked, as we found no measured one for a metal's passage through a known opening. Against related measurements, mostly on supported sheets or bulk crystals, r²SCAN+rVV10 missed two of our marks. Taking a top under the free atom's energy plus 0.3 eV as passable, it gave 4 of 5 reported outcomes (3 of them inferred with DFT's help), but not the only one that was blocked, Au at bilayer silica. For K on graphene it gave a binding 46% (0.46 eV) stronger, and a height just over 7% lower, than those on graphite, against marks of 25% and 7%. It met our marks on 6 bond lengths in graphene's holes (1.2% off on average; 4 are EXAFS fits of N-doped carbon powders) and on adatoms' sites and magnetism (5 of 6 right, but not Co's site).", "known_errors": "The search can miss a lower path or minimum. A second one, with other random starts and twice the effort, moved 5 of 58 random cases' barriers by over 0.1 eV: one down by 0.4 eV (53%), and four up by 8 to 14%. Another learned potential led DFT to a barrier over 0.1 eV lower in 2 of 27 (by 4 to 5%), and to such a deeper minimum in 1 of 28 (by 7% of its binding). Cells about twice as large moved 10 barriers by 0.05 eV on average (1.5% of their mean, but 45% of the smallest), and their binding energies by up to 7%, though the cases that depend most on the k-mesh weren't among them. In 4 cases VASP, on the same structures, differed by up to 0.02 eV in the barrier (at most 8%) and up to 0.13 eV in the binding energy (29% of that one).", "definitions": "A minimum counts if the guest has pulled none of the sheet's atoms from its place and lies within 3.2 Å of the defect's axis, or else only where no other was found. A landing is the lowest such one that an atom dropped from that side relaxed into, which can lie within the sheet, or at which the proposed paths stopped at over 2.1 Å from the middle on that side, if the way from there has the same top. A barrier is the path's top over that landing, so it leaves out the energy to get away again afterwards. The binding energy is the free atom's and the empty sheet's, less that of the deepest minimum that counts, which needn't lie on the path. A height is over the sheet's middle plane, as that lies about the atom. The solid metal is Mn started in its antiferromagnetic γ form, which in r²SCAN+rVV10 slides to bcc.", "empty_sheet": {"cell": "W27S53O1", "unstrained_lattice_constant_A": 3.17, "faces_are_alike": false, "widest_straight_channel_radius_to_the_nuclei_A": 1.78, "cell_moment_muB": {"r²SCAN+rVV10": 0.0, "HSE06+rVV10": 0.0, "rev-vdW-DF2": 0.0, "RPBE": 0.0}, "highest_filled_and_lowest_empty_level_from_the_upper_vacuum_eV": {"r²SCAN+rVV10": [-5.95, -4.04], "HSE06+rVV10": [-6.23, -3.89]}, "about": "This is the lowest form that was found from starts near the plain cut. One whose atoms have hopped to other sites could be lower.", "largest_move_as_the_opening_relaxed_A": 0.17}, "free_atom_moment_muB": {"r²SCAN+rVV10": 5.0, "HSE06+rVV10": 5.0, "rev-vdW-DF2": 5.0, "RPBE": 5.0}, "outcome": "In r²SCAN+rVV10 the cell's moment is 5 μB at the upper landing and 3 at the top, so the barrier assumes that the spin changes freely on the way.", "energies": {"barrier_from_above_eV": {"r²SCAN+rVV10": 3.76, "HSE06+rVV10": 4.42, "rev-vdW-DF2": 3.02, "RPBE": 3.49}, "barrier_from_below_eV": {"r²SCAN+rVV10": 3.32, "HSE06+rVV10": 3.96, "rev-vdW-DF2": 2.56, "RPBE": 3.12}, "binding_energy_eV": {"r²SCAN+rVV10": 1.07, "HSE06+rVV10": 0.78, "rev-vdW-DF2": 0.89, "RPBE": 0.32}, "top_over_the_free_atom_eV": {"r²SCAN+rVV10": 2.7, "HSE06+rVV10": 3.64, "rev-vdW-DF2": 2.13, "RPBE": 3.17}, "deepest_minimum_over_the_solid_metal_eV": {"r²SCAN+rVV10": 2.39}, "top_over_the_solid_metal_eV": {"r²SCAN+rVV10": 6.15}, "deepest_minimum_over_an_adatom_on_the_perfect_sheet_eV": {"r²SCAN+rVV10": -0.44, "HSE06+rVV10": -0.45, "rev-vdW-DF2": -0.45, "RPBE": -0.37}, "top_over_an_adatom_on_the_perfect_sheet_eV": {"r²SCAN+rVV10": 3.32, "HSE06+rVV10": 3.97, "rev-vdW-DF2": 2.57, "RPBE": 3.12}}, "agreement": {"barrier_from_above": "The 4 functionals span 1.40 eV (37% of r²SCAN+rVV10's value), and agree on the sign.", "binding_energy": "The 4 functionals span 0.75 eV (70% of r²SCAN+rVV10's value), and agree on the sign.", "top_over_the_free_atom": "The 4 functionals span 1.51 eV (56% of r²SCAN+rVV10's value), and agree on the sign."}, "rates": {"about": "log₁₀ of the passages a second of an atom at the upper landing, by Arrhenius's law with an assumed, and not calculated, attempt frequency of 10¹³ per second. It leaves out getting away on the far side, and the atom's leaving by easier ways.", "at_100_C": {"r²SCAN+rVV10": -37.8, "HSE06+rVV10": -46.7, "rev-vdW-DF2": -27.8, "RPBE": -34.1, "spread_in_decades": 18.9}, "at_400_C": {"r²SCAN+rVV10": -15.2, "HSE06+rVV10": -20.1, "rev-vdW-DF2": -9.6, "RPBE": -13.1, "spread_in_decades": 10.5}}, "landing_from_above": {"height_A": 2.94, "nearest_neighbours_A": {"O": [2.09], "S": [2.64, 2.64], "W": [3.08]}, "guest_hirshfeld_moment_muB": 5.24, "guest_bader_charge_e": 0.78, "largest_move_of_a_sheet_atom_A": 0.06, "cell_moment_muB": {"r²SCAN+rVV10": 5.0, "HSE06+rVV10": 5.0, "rev-vdW-DF2": 5.0, "RPBE": 5.0}, "highest_filled_and_lowest_empty_level_from_the_upper_vacuum_eV": {"r²SCAN+rVV10": [-4.07, -3.93], "HSE06+rVV10": [-4.18, -3.8]}}, "landing_from_below": {"height_A": -3.26, "nearest_neighbours_A": {"S": [2.52, 2.52, 2.54], "W": [3.23]}, "guest_hirshfeld_moment_muB": 5.33, "guest_bader_charge_e": 0.74, "largest_move_of_a_sheet_atom_A": 0.08, "cell_moment_muB": {"r²SCAN+rVV10": 5.0, "HSE06+rVV10": 5.0, "rev-vdW-DF2": 5.0, "RPBE": 5.0}, "highest_filled_and_lowest_empty_level_from_the_upper_vacuum_eV": {"r²SCAN+rVV10": [-4.2, -4.06], "HSE06+rVV10": [-4.29, -3.92]}}, "top_of_the_path": {"height_A": -0.04, "nearest_neighbours_A": {"O": [2.13], "W": [2.23, 2.23, 2.24], "S": [2.37, 2.37, 2.38, 2.38, 2.43]}, "guest_hirshfeld_moment_muB": 2.27, "guest_bader_charge_e": 0.73, "largest_move_of_a_sheet_atom_A": 0.44, "cell_moment_muB": {"r²SCAN+rVV10": 3.0, "HSE06+rVV10": 3.0, "rev-vdW-DF2": 3.0, "RPBE": 3.0}, "highest_filled_and_lowest_empty_level_from_the_upper_vacuum_eV": {"r²SCAN+rVV10": [-4.89, -4.19], "HSE06+rVV10": [-5.19, -4.08]}, "energy_of_bending_the_sheet_alone_eV": 4.75}, "path": {"about": "From above to below, in r²SCAN+rVV10, without the finer mesh. Energies count from the landing from above, and the images' include the smearing's entropy.", "steps": [{"minimum_eV": 0.0, "height_A": 2.94, "nearest_neighbours_A": {"O": [2.09], "S": [2.64, 2.64], "W": [3.08]}}, {"hop": "climbed", "top_eV": 3.76, "images_height_A": [2.94, 2.89, 1.94, 1.19, -0.04, -1.3, -2.54, -2.31, -3.39], "images_eV": [0.0, 0.11, 0.84, 2.3, 3.76, 2.21, 0.79, 1.03, 0.59], "images_cell_moment_muB": [5.0, 5.0, 3.0, 3.0, 3.0, 3.0, 3.0, 3.0, 5.0], "its_dips_relaxed": [{"minimum_eV": 0.68, "height_A": -3.14, "nearest_neighbours_A": {"S": [2.38, 2.38, 2.59]}}]}, {"minimum_eV": 0.59, "height_A": -3.39, "nearest_neighbours_A": {"S": [2.57, 2.57, 2.61]}}, {"hop": "climbed", "top_eV": 0.62, "images_height_A": [-3.39, -3.49, -3.54, -3.6, -3.61, -3.57, -3.49, -3.36, -3.26], "images_eV": [0.59, 0.56, 0.58, 0.62, 0.62, 0.59, 0.54, 0.45, 0.39], "images_cell_moment_muB": [5.0, 5.0, 5.0, 5.0, 5.0, 5.0, 5.0, 5.0, 5.0]}, {"minimum_eV": 0.39, "height_A": -3.26, "nearest_neighbours_A": {"S": [2.52, 2.52, 2.54], "W": [3.23]}}], "crosses_this_far_from_the_axis_A": 1.8, "higher_paths_tops_eV": [4.51]}, "structures": {"about": "Cartesian positions in Å, from r²SCAN+rVV10, of the guest and of 24 of the sheet's atoms about its way.", "cell": [[14.265, 8.236, 0.0], [-14.265, 8.236, 0.0], [0.0, 0.0, 17.0]], "empty": ["W 3.15 -1.82 -0.02", "W 1.52 0.88 -0.08", "S 3.10 0.01 1.53", "S 3.17 0.01 -1.59", "W -1.52 0.88 -0.08", "O 0.00 0.00 1.01", "S 0.00 0.00 -1.73", "W -3.16 3.64 0.00", "S -1.55 2.68 1.53", "S -1.60 2.74 -1.59", "W 0.00 3.64 -0.02", "S 1.55 2.68 1.53", "S 1.60 2.74 -1.59", "S 0.00 5.46 1.56", "S 0.00 5.49 -1.56", "W 3.16 3.64 0.00", "W -3.15 -1.82 -0.02", "S -1.54 -2.68 1.53", "S -1.57 -2.75 -1.59", "W 0.00 -1.76 -0.08", "S 1.54 -2.68 1.53", "S 1.57 -2.75 -1.59", "S -3.10 0.01 1.53", "S -3.17 0.01 -1.59"], "landing_from_above": ["Mn -0.87 0.50 2.89", "W 3.15 -1.82 -0.02", "W 1.54 0.89 -0.07", "S 3.10 0.01 1.53", "S 3.17 0.02 -1.59", "W -1.53 0.88 -0.09", "O 0.01 0.00 1.06", "S 0.00 0.00 -1.70", "W -3.19 3.63 -0.01", "S -1.53 2.68 1.57", "S -1.60 2.75 -1.59", "W 0.01 3.64 -0.01", "S 1.56 2.68 1.55", "S 1.60 2.74 -1.59", "S 0.00 5.47 1.56", "S 0.00 5.49 -1.56", "W 3.16 3.64 0.00", "W -3.15 -1.83 -0.01", "S -1.54 -2.69 1.55", "S -1.58 -2.75 -1.59", "W -0.01 -1.78 -0.07", "S 1.55 -2.69 1.53", "S 1.57 -2.75 -1.59", "S -3.09 -0.02 1.57", "S -3.18 0.01 -1.59"], "landing_from_below": ["Mn -1.68 0.97 -3.35", "W 3.15 -1.82 -0.02", "W 1.54 0.90 -0.09", "S 3.09 0.01 1.53", "S 3.19 0.01 -1.59", "W -1.53 0.88 -0.12", "O -0.01 0.00 0.95", "S 0.05 -0.03 -1.78", "W -3.19 3.65 -0.01", "S -1.56 2.67 1.50", "S -1.60 2.79 -1.61", "W 0.03 3.63 -0.03", "S 1.56 2.68 1.53", "S 1.62 2.75 -1.60", "S 0.00 5.45 1.56", "S 0.01 5.50 -1.56", "W 3.17 3.65 0.01", "W -3.13 -1.84 -0.03", "S -1.54 -2.69 1.53", "S -1.57 -2.78 -1.60", "W -0.01 -1.78 -0.09", "S 1.53 -2.68 1.53", "S 1.58 -2.77 -1.59", "S -3.09 0.01 1.50", "S -3.22 -0.01 -1.61"], "top_of_the_path": ["Mn 0.00 1.82 -0.09", "W 3.24 -1.87 -0.03", "W 1.91 0.66 -0.09", "S 3.29 -0.10 1.62", "S 3.38 -0.11 -1.70", "W -1.91 0.66 -0.09", "O 0.00 -0.02 0.97", "S 0.00 -0.01 -1.70", "W -3.20 3.66 0.00", "S -1.57 2.68 1.48", "S -1.61 2.75 -1.55", "W 0.00 4.06 -0.01", "S 1.57 2.68 1.48", "S 1.61 2.75 -1.55", "S 0.00 5.67 1.67", "S 0.00 5.71 -1.65", "W 3.20 3.66 0.00", "W -3.24 -1.87 -0.03", "S -1.56 -2.67 1.53", "S -1.59 -2.75 -1.58", "W 0.00 -1.77 -0.07", "S 1.56 -2.67 1.53", "S 1.59 -2.75 -1.58", "S -3.29 -0.10 1.62", "S -3.38 -0.11 -1.70"]}, "run_times": ["relaxation with r²SCAN+rVV10 in our DFT code (3 atoms): 5 s on 8 vCPUs (AMD EPYC).", "starting structures, relaxed by the learned potential PET-MAD-S 1.6 (81 atoms): 51 s on 4 vCPUs (AMD EPYC).", "r²SCAN+rVV10 relaxations in our DFT code, with searches for lower electronic states, 23 runs (81 to 82 atoms): 87 to 1,296 s each on 16 vCPUs (AMD EPYC, Intel Xeon).", "a search for resting places and paths, by the learned potential PET-MAD-S 1.6 (82 atoms): 1,458 s on 8 vCPUs (Intel Xeon).", "r²SCAN+rVV10 climbing elastic band in our DFT code, with a search for lower electronic states at its top, 7 runs (82 atoms): 2,301 to 6,362 s each on 16 vCPUs (AMD EPYC 9755, Intel Xeon, Intel Xeon 6975P-C).", "single points in our DFT code, with searches for lower electronic states, by r²SCAN+rVV10, rev-vdW-DF2, RPBE, 6 runs (1 to 82 atoms): 77 to 1,621 s each on 16 vCPUs (AMD EPYC, AMD EPYC 9755, Intel Xeon).", "HSE06+rVV10 single point in our DFT code, started from r²SCAN+rVV10's, with searches for lower electronic states, 3 runs (82 atoms): 37 to 47 s each on one H100.", "single points in our DFT code, with searches for lower electronic states, by r²SCAN+rVV10 (81 atoms): 356 s on 16 vCPUs (Intel Xeon).", "HSE06+rVV10 single point in our DFT code, started from r²SCAN+rVV10's, with searches for lower electronic states, 2 runs (1 to 81 atoms): 23 to 33 s each on one H200.", "r²SCAN+rVV10 relaxation of the solid metal in our DFT code (2 atoms): 43 s on 8 vCPUs (AMD EPYC)."]}